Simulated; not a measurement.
{"formula": "Eu2TiO5", "space_group": "Pnma", "property": "band gap", "method": {"name": "HSE06, without phonons or spin–orbit coupling", "program": "dft", "known_error": "We have no test on trivalent europium, whose empty 4f level may set the gap, and in our tests on three chalcogenides of divalent europium, whose gaps start from 4f levels, HSE06 was 1 to 1.5 eV narrower than the measured gap."}, "notes": ["HSE06 with spin–orbit coupling isn't set up here for magnets.", "Spin–orbit coupling, which is left out, splits a partly filled f shell, and may change this gap markedly.", "The remaining notes are on the crystal's structure and ground state.", "r²SCAN puts Eu's filled 4f levels too high, which narrows the gap of a compound of divalent Eu or closes it, and its volume can be 5% too small. It also binds trivalent Eu too weakly, by about 0.6 eV for each Eu atom beyond its usual error, in our test against measurement.", "r²SCAN can choose the wrong magnetic order, or give one to a crystal that really has none."], "caution": "The crystal's structure or ground state is in some doubt; see the notes after the results.", "structure": {"cell": {"a": 10.603, "b": 3.778, "c": 11.25}, "sites": [["Eu", "4c", 0.1066, 0.25, 0.2197], ["Eu", "4c", 0.1355, 0.25, 0.5604], ["Ti", "4c", 0.1833, 0.25, 0.8777], ["O", "4c", 0.021, 0.25, 0.8394], ["O", "4c", 0.2267, 0.25, 0.0414], ["O", "4c", 0.2681, 0.25, 0.7295], ["O", "4c", 0.2639, 0.25, 0.3813], ["O", "4c", 0.4932, 0.25, 0.1033]], "relaxed_in": "r²SCAN", "starting_structure": "a measured one from the Crystallography Open Database"}, "values": {"band_gap_eV": 3.42, "gap_type": "direct", "valence_top_at": "Γ", "conduction_bottom_at": "Γ", "least_direct_gap_eV": 3.42, "band_gap_with_spin_orbit_eV": null}, "ground_state": {"method": "r²SCAN", "program": "dft", "energy_above_hull_meV_per_atom": 0, "band_gap_eV": 0.35, "magnetic_order": "ferromagnetic"}, "notes_on_the_results": {"notes": ["Both edges belong to the majority spin.", "The remaining notes are on the crystal's structure and ground state.", "Its Eu has a moment of about 6 μB, which marks it as trivalent, or nearly so. The real trivalent ion has no moment in its ground state, since its orbital moment, which is left out here, cancels its spin. r²SCAN also puts its one empty majority-spin 4f level at or just above the Fermi level, which closes any real gap or makes it far too narrow."]}, "run_times": {"this_property": ["HSE06 single point with band energies (32 atoms, 24 k-points, bands at 4 k-points, spin-polarised): 1.8 min on 32 vCPUs (AMD EPYC)."]}}